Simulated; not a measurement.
{"formula": "TiNbO4", "space_group": "I4_1md", "property": "surface energy and band edges", "of": {"face": "(3 1 0)", "terminations": ["2 O, with TiNb at 1.27 Å beneath it as cut", "2 O, with 2 O at 0.21 Å, TiNb at 0.42 Å and 2 O at 0.85 Å beneath it as cut"]}, "method": {"name": "r²SCAN+U (U = 1.4 eV on Ti) on a slab", "program": "dft"}, "notes": ["Those differ slightly, which adds to the error of any difference between the runs, and can by itself fail a check.", "The cut isn't flat, but goes round some atoms.", "The cut breaks 6.2 Nb–O (2.01 Å) and 6.2 Ti–O (1.99 Å) bonds per nm², for the two new faces together.", "The slab's two sides differ, so its energy and stress are their means, and any pair of numbers is in the order of the terminations.", "The slab is bare and stoichiometric. A learned potential (PET-OMat) chose its cut and starting positions, from which r²SCAN+U relaxed it, with its middle held.", "The remaining notes are on the crystal's structure and ground state.", "r²SCAN+U can choose the wrong magnetic order, or give one to a crystal that really has none.", "A U can give moments to a compound with one d electron that really has none, as it does the metal SrVO₃, and VO₂, whose ions really pair."], "caution": "Some of these results are doubtful; see the notes after them.", "structure": {"cell": {"a": 6.682, "c": 6.128}, "sites": [["Ti", "4a", 0, 0, 0], ["Nb", "4a", 0, 0, 0.4877], ["O", "8b", 0, 0.1986, 0.7403], ["O", "8b", 0, 0.2029, 0.262]], "relaxed_in": "r²SCAN+U (U = 1.4 eV on Ti)", "starting_structure": "a guess, made by putting other elements into another crystal's structure, and relaxing or resizing it with learned potentials", "slab": {"atoms": 192, "thickness_A": 16.9, "surface_cell": {"a": 11.0, "b": 12.26, "gamma": 106.2}}}, "values": {"mean_surface_energy_J_per_m2": null, "ionisation_energy_eV": null, "electron_affinity_eV": null}, "ground_state": {"method": "r²SCAN+U", "program": "dft", "energy_above_hull_meV_per_atom": 0, "magnetic_order": "antiferromagnetic"}, "notes_on_the_results": {"notes": ["The slab, or the cell that it's set against, may not have kept the crystal's state of spins and orbitals, since the slab has under a quarter of that cell's gap. So its figures are unreliable, and none is given as a value.", "In the slab's middle, the orbitals that have a U started from the crystal's own filling. Near its faces they went on from a thinner slab's, which had started from that too. The free atoms were slightly shaken. Some or all of the outer Ti ions ended in another filling than the crystal's. The outer ions' other fillings weren't searched, and one may lie lower."], "on_the_method": {"known_error": "None applies, since it gives no value."}}, "run_times": {"this_property": ["The learned potential PET-OMat, first guess at the structure, which DFT may not use (24 atoms): 11 s on 4 vCPUs (AMD EPYC).", "The learned potential PET-OMat, screening and relaxations of candidate slabs, 5 runs: from 8 s (at most 96 atoms) to 7.0 min (at most 200 atoms, 5 faces) on 16 vCPUs (AMD EPYC), summing to 18 min.", "r²SCAN+U relaxation in a fixed cell, with its SCF unconverged, 2 runs (spin-polarised, cell with vacuum): 17 min (72 atoms, 12 k-points) and 28 min (96 atoms, 9 k-points) on 16 vCPUs (AMD EPYC).", "r²SCAN+U relaxation in a fixed cell, 3 runs (spin-polarised, cell with vacuum): from 79 min (120 atoms, 4 k-points, 14 steps) to 3.7 h (96 atoms, 9 k-points, 9 steps) on 32 vCPUs (AMD EPYC), summing to 8.2 h.", "r²SCAN+U single point, 11 runs (spin-polarised): from 32 s (24 atoms, 120 k-points) to 9.4 min (144 atoms, 16 k-points, cell with vacuum) on 16 vCPUs (AMD EPYC), summing to 35 min.", "r²SCAN+U single point, 2 runs (192 atoms, 9 k-points, spin-polarised, cell with vacuum): 7.5 to 21 min each on 32 vCPUs (AMD EPYC).", "r²SCAN+U relaxation in a fixed cell, 5 runs (spin-polarised): from 67 s (24 atoms, 120 k-points, 6 steps) to 18 min (144 atoms, 9 k-points, cell with vacuum, 7 steps) on 16 vCPUs (AMD EPYC), summing to 38 min.", "r²SCAN+U relaxation in a fixed cell (192 atoms, 4 k-points, spin-polarised, cell with vacuum, 9 steps): 8.4 min on 32 vCPUs (AMD EPYC).", "r²SCAN+U single point with band energies, 3 runs (spin-polarised): from 18 s (24 atoms, 75 k-points, bands at 1 k-point) to 11 min (144 atoms, 16 k-points, bands at 14 k-points, cell with vacuum) on 16 vCPUs (AMD EPYC), summing to 21 min.", "r²SCAN+U single point with band energies (24 atoms, 30 k-points, bands at 1 k-point, spin-polarised): 29 s on 4 vCPUs (AMD EPYC).", "r²SCAN+U single point with band energies (192 atoms, 9 k-points, bands at 14 k-points, spin-polarised, cell with vacuum): 12 min on 32 vCPUs (AMD EPYC).", "HSE06 single point with band energies (24 atoms, 30 k-points, bands at 5 k-points, spin-polarised): 2.1 min on 16 vCPUs (AMD EPYC).", "HSE06 single point (96 atoms, 4 k-points, spin-polarised, cell with vacuum): 2.0 h on 32 vCPUs (AMD EPYC).", "HSE06 single point, with its SCF unconverged (72 atoms, 6 k-points, spin-polarised, cell with vacuum): 13 min on 16 vCPUs (AMD EPYC).", "HSE06 single point, with its SCF unconverged (120 atoms, 4 k-points, spin-polarised, cell with vacuum): 26 min on 32 vCPUs (AMD EPYC).", "HSE06 single point, unfinished (72 atoms, 6 k-points, spin-polarised, cell with vacuum): 20 h on 16 vCPUs (AMD EPYC).", "HSE06 single point, out of memory (120 atoms, 4 k-points, spin-polarised, cell with vacuum): 58 s on 16 vCPUs (AMD EPYC).", "Together these used 732 vCPU-hours.", "These runs were for 3 cuts of its faces together."]}}